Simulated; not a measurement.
{"series": "Guests making the same hops into vacancies of amorphous W₂C, in which only the guest changes", "guest": "Rh", "host": "amorphous W₂C", "what": "One Rh atom on a site of W, hopping into a vacancy of that site's element beside it. A real glass needn't diffuse by vacancies, which can close up, above all when it's warm.", "method": "Plane-wave PAW DFT in our DFT code, in neutral cells at the host's own lattice, with a Gaussian smearing of 0.1 eV and no vibrational terms. r²SCAN relaxed the atoms to about 0.025 eV/Å, and ran climbing-image elastic bands to 0.06, at the one k-point (¼, ¼, ¼) and without the program's default test that a top has only one unstable direction. Its energies are single points with a search for lower electronic states, on a shifted 2×2×2 mesh, with a smooth cutoff centred on 510 eV, and are extrapolated to no smearing. PBEsol and RPBE have the same structures, scaled to the host's volume in that functional, with no relaxation or search of their own, so a very low barrier can come out negative. They start from r²SCAN's state, or for a foreign guest from V to Ni afresh, with a moment on it.", "search": "The learned potential PET-MAD-S 1.6 tried 24 random vacancies, each with up to three of its nearest like atoms. 24 stayed open at both ends of a hop with a barrier, and each took its easiest such hop. r²SCAN ran 12 of them for the host's own atom, and these are among those that it confirmed. So they aren't a fair sample of all its sites, and probably favour that atom over a guest. A guest starts from that atom's band. The potential also relaxed three bowed paths for it, and r²SCAN ran the lowest that went another way, if that was about as low. Other neighbours' hops, and the vacancy's way back round the guest, weren't tried.", "definitions": "The substitution energy is that of exchanging a host atom for the guest, with both elements as reservoirs. It and the binding count from any lower state to which the host relaxed once its atom was put back (host_settled_by_eV). A vacancy's formation energy is against its own element too. The binding is positive where the guest makes the vacancy cheaper to form. The barrier is the path's top over its start. The activation over the host's own atom is the guest's barrier, less that atom's on the same hop and less the binding. An element's reference is its crystal, relaxed in each functional: face-centred cubic Rh; body-centred cubic W. A rate is (kT/h) exp(−barrier/kT), with that prefactor assumed, for a guest that is already at the start. It ignores the hop back, and so is no rate of diffusion. Neighbours lie within 0.45 Å of the sum of the two covalent radii. Charges and volumes are Bader's, and are null where the program warned of unstable basins at or beside the guest, and for Be, whose charges proved erratic. Moments are Hirshfeld's, and in a host that is otherwise no magnet a small one on the cell alone may be an artefact. atoms_near lists those within 3.6 Å of the guest, by their x, y and z from it in Å. band is at the one k-point, and gives each image's distance of the guest from its start in Å, and its energy in eV. Of the other bands, an unfinished one was usually stopped as too high, so its top is no saddle, and one to no well ends under 0.05 eV below its top. band's_warnings are the program's own codes. estimated_change_at_a_relaxed_volume_eV comes from the pressures and the bulk modulus, and isn't included in any value.", "lab_check": "This sort of host hasn't been checked. In metallic glasses, changes between guests in the main method's mean activation over the host's own atom missed those in measured activation energies of diffusion by 105% of their size.", "known_errors": "Sites differ, and one guest's barriers in one host scatter by a median 60% of their mean. A missed path leaves a barrier too high. Twice as many bowed paths from another seed moved 48 barriers by a mean of 0.000 eV (0.0% of their mean size). Going from the one k-point to the mesh moved 1309 barriers of voids and vacancies by a mean of 0.05 eV (5% of their mean size), and a 3×3×3 mesh then moved 16 voids' barriers by a mean of 0.02 eV (1% of their mean size). VASP's r²SCAN, on the same structures, differed from 23 barriers by a mean of 0.005 eV (0.5% of their mean size). The test of a top's order left 13 voids' barriers unchanged, 12 of them in metallic glasses. Three more, in trial cells of nitrides, gave no comparison, as the repeat found a lower start. No larger cell was tried.", "the_host": {"cells": "3 periodic cells with no surface, chosen from four or five for a low energy and no strong Bragg peak, though so small a cell can be partly ordered or demixed. Learned potentials quenched them from the melt (NEP89, under 1 GPa, at about 200 and 800 K/ps). The learned PET-MAD-S 1.6 annealed each briefly and kept whichever of 510 or more local disturbances, swaps of unlike atoms among them, lowered it, and r²SCAN relaxed it to about zero stress. Such a glass can still settle further, and a deposited film can be more porous, less pure or crystalline.", "atoms_in_a_cell": {"C": 36, "W": 72}, "in_r²SCAN_without_spin": {"density_g_cm3": 16.52, "one_cell's_rough_bulk_modulus_GPa": 310, "states_at_the_Fermi_level_per_eV_and_atom": 0.44, "mean_Bader_charges_e": {"C": -1.6, "W": 0.8}}}, "over_the_hops": {"on_W_sites": {"substitution_energy_eV": {"count": 4, "mean": {"r²SCAN": -0.08, "PBEsol": 0.04, "RPBE": -0.06}, "r²SCAN's_range": [-0.57, 0.44], "r²SCAN's_standard_error": 0.25, "methods'_agreement_beyond_0.05_eV": {"on_each_member's_sign": {"agree": 4, "disagree": 0}, "on_each_pair's_order": {"agree": 5, "disagree": 0, "too_close_to_tell": 1}}}, "binding_to_the_vacancy_eV": {"count": 4, "mean": {"r²SCAN": -0.13, "PBEsol": -0.19, "RPBE": -0.11}, "r²SCAN's_range": [-0.7, 0.18], "r²SCAN's_standard_error": 0.2, "methods'_agreement_beyond_0.05_eV": {"on_each_member's_sign": {"agree": 2, "disagree": 1, "too_close_to_tell": 1}, "on_each_pair's_order": {"agree": 5, "disagree": 0, "too_close_to_tell": 1}}}, "barrier_eV": {"count": 4, "mean": {"r²SCAN": 0.44, "PBEsol": 0.42, "RPBE": 0.39}, "r²SCAN's_range": [0.19, 1.08], "r²SCAN's_standard_error": 0.21, "methods'_agreement_beyond_0.05_eV": {"on_each_member's_sign": {"agree": 4, "disagree": 0}, "on_each_pair's_order": {"agree": 3, "disagree": 0, "too_close_to_tell": 3}}}, "activation_over_the_host's_own_atom_eV": {"count": 4, "mean": {"r²SCAN": -0.27, "PBEsol": -0.17, "RPBE": -0.31}, "r²SCAN's_range": [-1.09, 0.75], "r²SCAN's_standard_error": 0.4, "methods'_agreement_beyond_0.05_eV": {"on_each_member's_sign": {"agree": 3, "disagree": 1}, "on_each_pair's_order": {"agree": 6, "disagree": 0}}}}}, "hops": [{"hop": 1, "cell": 2, "between_sites_of": "W", "barrier_eV": {"r²SCAN": 0.22, "PBEsol": 0.21, "RPBE": 0.19}, "end_over_start_eV": {"r²SCAN": -0.45, "PBEsol": -0.44, "RPBE": -0.38}, "substitution_energy_eV": {"r²SCAN": 0.24, "PBEsol": 0.43, "RPBE": 0.26}, "binding_to_the_vacancy_eV": {"r²SCAN": -0.01, "PBEsol": -0.01, "RPBE": 0.04}, "activation_over_the_host's_own_atom_eV": {"r²SCAN": -1.09, "PBEsol": -1.03, "RPBE": -1.11}, "barrier_of_the_host's_own_atom_eV": {"r²SCAN": 1.32, "PBEsol": 1.24, "RPBE": 1.26}, "vacancy's_formation_energy_with_no_guest_eV": {"r²SCAN": 1.78, "PBEsol": 2.27, "RPBE": 1.76}, "log10_of_the_hop's_rate_per_s": {"100 °C": {"r²SCAN": 9.9, "PBEsol": 10.0, "RPBE": 10.3, "spread": 0.4}, "400 °C": {"r²SCAN": 11.5, "PBEsol": 11.6, "RPBE": 11.7, "spread": 0.2}}, "in_r²SCAN": {"with_no_vacancy": {"distance_from_the_site_Å": 0.2, "neighbours": {"C": {"count": 4, "shortest_Å": 2.05, "mean_Å": 2.28}, "W": {"count": 10, "shortest_Å": 2.77, "mean_Å": 2.96}}, "charge_e": 0.0, "volume_Å³": 15.0, "moment_μB": 0.0}, "at_the_start": {"neighbours": {"C": {"count": 2, "shortest_Å": 2.03, "mean_Å": 2.07}, "W": {"count": 10, "shortest_Å": 2.79, "mean_Å": 3.08}}, "charge_e": 0.06, "volume_Å³": 17.0, "moment_μB": 0.0, "atoms_near": "C -0.66 -1.78 0.73; C -0.66 1.99 -0.19; C 2.32 -1.15 -0.53; C 0.38 -0.31 -2.75; W -0.28 1.63 -2.25; W -2.55 1.17 -0.72; W -2.61 -1.15 0.58; W 1.33 2.60 0.07; W 2.19 0.65 -1.92; W 1.20 -2.64 0.85; W -1.83 -0.90 -2.33; W 1.36 -2.08 -2.08; W -0.90 -1.86 2.75; W 3.43 0.36 0.50; W -0.96 -3.31 -0.74"}, "at_the_top": {"neighbours": {"C": {"count": 2, "shortest_Å": 2.04, "mean_Å": 2.06}, "W": {"count": 10, "shortest_Å": 2.81, "mean_Å": 3.12}}, "charge_e": 0.04, "volume_Å³": 17.7, "moment_μB": 0.0, "atoms_near": "C -0.65 -1.93 0.13; C -0.70 1.85 -0.65; W 1.31 2.44 -0.47; C 2.38 -1.43 -1.07; W -2.63 -1.38 0.02; W -2.56 0.95 -1.20; W 1.22 -2.74 0.31; W -0.31 1.41 -2.72; W -0.95 -2.07 2.17; W 2.12 0.43 -2.38; C 0.32 -0.52 -3.21; W 2.01 1.62 2.01; C 0.13 1.39 3.02; W 3.33 0.16 0.03; W 1.00 -0.68 3.11; C 2.87 -0.27 2.06"}, "moving_most_across_the_top": "the guest", "at_the_end": {"neighbours": {"C": {"count": 3, "shortest_Å": 2.18, "mean_Å": 2.24}, "W": {"count": 10, "shortest_Å": 2.87, "mean_Å": 3.02}}, "charge_e": -0.1, "volume_Å³": 16.6, "moment_μB": 0.0}, "jump_Å": 2.55, "neighbours_left_behind": 8, "other_atoms_that_moved_over_1_Å": [], "band": [[0.0, 0.0], [0.6, 0.28], [1.0, 0.13], [1.4, 0.14], [1.8, -0.18], [2.1, -0.16], [2.5, -0.35]], "other_bands'_tops_eV": ["0.28"], "moved_with_spin": false, "rise_in_the_cell's_pressure_from_start_to_top_GPa": -0.36, "estimated_change_at_a_relaxed_volume_eV": {"barrier": -0.01}}}, {"hop": 2, "cell": 2, "between_sites_of": "W", "barrier_eV": {"r²SCAN": 1.08, "PBEsol": 0.93, "RPBE": 0.97}, "end_over_start_eV": {"r²SCAN": -0.1, "PBEsol": -0.22, "RPBE": -0.11}, "substitution_energy_eV": {"r²SCAN": -0.45, "PBEsol": -0.26, "RPBE": -0.41}, "binding_to_the_vacancy_eV": {"r²SCAN": -0.7, "PBEsol": -0.74, "RPBE": -0.69}, "activation_over_the_host's_own_atom_eV": {"r²SCAN": 0.75, "PBEsol": 0.72, "RPBE": 0.69}, "barrier_of_the_host's_own_atom_eV": {"r²SCAN": 1.02, "PBEsol": 0.95, "RPBE": 0.97}, "vacancy's_formation_energy_with_no_guest_eV": {"r²SCAN": -0.14, "PBEsol": 0.26, "RPBE": -0.09}, "log10_of_the_hop's_rate_per_s": {"100 °C": {"r²SCAN": -1.7, "PBEsol": 0.4, "RPBE": -0.3, "spread": 2.1}, "400 °C": {"r²SCAN": 5.1, "PBEsol": 6.2, "RPBE": 5.9, "spread": 1.1}}, "in_r²SCAN": {"with_no_vacancy": {"distance_from_the_site_Å": 0.5, "neighbours": {"C": {"count": 1, "shortest_Å": 2.32, "mean_Å": 2.32}, "W": {"count": 9, "shortest_Å": 2.53, "mean_Å": 2.69}}, "charge_e": -0.74, "volume_Å³": 15.1, "moment_μB": 0.0}, "at_the_start": {"neighbours": {"C": {"count": 2, "shortest_Å": 2.18, "mean_Å": 2.19}, "W": {"count": 9, "shortest_Å": 2.61, "mean_Å": 2.81}}, "charge_e": -0.42, "volume_Å³": 15.5, "moment_μB": 0.0, "atoms_near": "C 2.17 0.17 0.17; C -1.86 -1.07 -0.42; W 1.15 -0.77 2.21; W 1.67 0.52 -1.93; W -0.50 2.44 -1.06; C 0.77 -1.37 -2.25; C -0.26 -2.27 1.60; W -1.12 1.71 1.91; W -2.68 0.76 -0.40; W -1.16 -0.66 -2.47; W -2.04 -1.11 1.71; W 1.81 2.25 0.60; W -1.07 -2.94 -0.31; C -0.04 3.18 0.96"}, "at_the_top": {"neighbours": {"C": {"count": 4, "shortest_Å": 2.08, "mean_Å": 2.19}, "W": {"count": 8, "shortest_Å": 2.54, "mean_Å": 2.97}}, "charge_e": 0.11, "volume_Å³": 15.1, "moment_μB": 0.0, "atoms_near": "C 0.32 -0.05 -2.06; C -0.60 -0.91 1.93; C -2.19 0.09 -0.30; C 1.69 1.46 0.40; W -1.57 -2.00 0.04; W 0.51 0.90 2.42; W 1.18 1.87 -1.61; W -1.60 0.84 -2.23; W -2.42 0.17 1.76; W 0.81 -2.50 1.82; W 2.21 -0.95 -2.35; W -0.57 -1.89 -2.76"}, "moving_most_across_the_top": "the guest", "at_the_end": {"neighbours": {"C": {"count": 2, "shortest_Å": 2.11, "mean_Å": 2.12}, "W": {"count": 8, "shortest_Å": 2.68, "mean_Å": 2.82}}, "charge_e": -0.37, "volume_Å³": 16.1, "moment_μB": 0.0}, "jump_Å": 2.46, "neighbours_left_behind": 7, "other_atoms_that_moved_over_1_Å": [], "band": [[0.0, 0.0], [0.2, 0.15], [0.5, 0.43], [1.0, 0.93], [1.4], [1.8, 1.09], [2.1, 0.38], [2.4, -0.07], [2.5, -0.16]], "moved_with_spin": false, "rise_in_the_cell's_pressure_from_start_to_top_GPa": -0.17, "estimated_change_at_a_relaxed_volume_eV": {"barrier": -0.01}}}, {"hop": 3, "cell": 3, "between_sites_of": "W", "barrier_eV": {"r²SCAN": 0.26, "PBEsol": 0.29, "RPBE": 0.2}, "end_over_start_eV": {"r²SCAN": -0.74, "PBEsol": -0.7, "RPBE": -0.72}, "substitution_energy_eV": {"r²SCAN": -0.57, "PBEsol": -0.47, "RPBE": -0.51}, "binding_to_the_vacancy_eV": {"r²SCAN": 0.02, "PBEsol": -0.13, "RPBE": 0.06}, "activation_over_the_host's_own_atom_eV": {"r²SCAN": -0.11, "PBEsol": 0.09, "RPBE": -0.21}, "barrier_of_the_host's_own_atom_eV": {"r²SCAN": 0.36, "PBEsol": 0.34, "RPBE": 0.36}, "vacancy's_formation_energy_with_no_guest_eV": {"r²SCAN": 1.84, "PBEsol": 2.07, "RPBE": 1.82}, "log10_of_the_hop's_rate_per_s": {"100 °C": {"r²SCAN": 9.4, "PBEsol": 9.0, "RPBE": 10.1, "spread": 1.1}, "400 °C": {"r²SCAN": 11.2, "PBEsol": 11.0, "RPBE": 11.6, "spread": 0.6}}, "in_r²SCAN": {"with_no_vacancy": {"distance_from_the_site_Å": 0.1, "neighbours": {"C": {"count": 2, "shortest_Å": 2.11, "mean_Å": 2.12}, "W": {"count": 10, "shortest_Å": 2.5, "mean_Å": 2.94}}, "charge_e": -0.37, "volume_Å³": 16.1, "moment_μB": 0.0}, "at_the_start": {"neighbours": {"C": {"count": 2, "shortest_Å": 2.1, "mean_Å": 2.13}, "W": {"count": 7, "shortest_Å": 2.66, "mean_Å": 2.95}}, "charge_e": -0.1, "volume_Å³": 17.9, "moment_μB": 0.0, "atoms_near": "C 1.22 -1.67 0.34; C -0.29 -0.02 -2.14; W -1.55 -1.58 -1.47; W 1.89 -0.30 1.94; W 2.57 -0.95 -1.04; W -0.41 -2.71 1.10; W 2.46 1.72 -0.14; C 1.68 1.75 1.77; W -2.50 -1.04 1.48; C -3.21 -0.69 -0.44; W -1.60 1.66 -2.38; W 1.11 1.35 -3.03; C -0.57 -3.34 -0.94; W -0.61 -0.25 3.51; C -2.08 2.73 1.02"}, "at_the_top": {"neighbours": {"C": {"count": 1, "shortest_Å": 2.11, "mean_Å": 2.11}, "W": {"count": 9, "shortest_Å": 2.7, "mean_Å": 3.12}}, "charge_e": -0.13, "volume_Å³": 18.2, "moment_μB": 0.0, "atoms_near": "C 0.19 -0.50 -2.04; W -1.03 -2.08 -1.38; W -1.11 1.18 -2.38; W -2.01 -1.55 1.46; C -1.57 2.23 1.07; C 1.83 -2.31 0.39; C -2.74 -1.20 -0.44; W -2.92 0.83 0.16; W 2.33 -0.86 1.86; C 2.21 1.22 1.84; W 2.94 1.20 -0.09; W 0.08 -3.14 1.17; W 1.30 2.94 -1.05; W 1.62 0.82 -2.96; W -1.85 1.18 2.80; W -1.44 3.17 -0.75; W 3.13 -1.46 -0.98"}, "moving_most_across_the_top": "the guest", "at_the_end": {"neighbours": {"C": {"count": 2, "shortest_Å": 2.07, "mean_Å": 2.08}, "W": {"count": 10, "shortest_Å": 2.78, "mean_Å": 3.03}}, "charge_e": -0.15, "volume_Å³": 18.6, "moment_μB": 0.0}, "jump_Å": 2.15, "neighbours_left_behind": 7, "other_atoms_that_moved_over_1_Å": [], "band": [[0.0, 0.0], [0.7, 0.25], [1.2, 0.07], [1.5, -0.09], [1.8, -0.34], [2.1, -0.77], [2.1, -0.85]], "moved_with_spin": false, "rise_in_the_cell's_pressure_from_start_to_top_GPa": 0.03, "estimated_change_at_a_relaxed_volume_eV": {"barrier": 0.0}}}, {"hop": 4, "cell": 3, "between_sites_of": "W", "barrier_eV": {"r²SCAN": 0.19, "PBEsol": 0.26, "RPBE": 0.21}, "end_over_start_eV": {"r²SCAN": -0.83, "PBEsol": -0.68, "RPBE": -0.71}, "substitution_energy_eV": {"r²SCAN": 0.44, "PBEsol": 0.46, "RPBE": 0.4}, "binding_to_the_vacancy_eV": {"r²SCAN": 0.18, "PBEsol": 0.1, "RPBE": 0.16}, "activation_over_the_host's_own_atom_eV": {"r²SCAN": -0.65, "PBEsol": -0.45, "RPBE": -0.61}, "barrier_of_the_host's_own_atom_eV": {"r²SCAN": 0.66, "PBEsol": 0.6, "RPBE": 0.65}, "vacancy's_formation_energy_with_no_guest_eV": {"r²SCAN": 0.94, "PBEsol": 1.28, "RPBE": 0.91}, "log10_of_the_hop's_rate_per_s": {"100 °C": {"r²SCAN": 10.3, "PBEsol": 9.4, "RPBE": 10.1, "spread": 0.9}, "400 °C": {"r²SCAN": 11.7, "PBEsol": 11.2, "RPBE": 11.6, "spread": 0.5}}, "in_r²SCAN": {"with_no_vacancy": {"distance_from_the_site_Å": 0.2, "neighbours": {"C": {"count": 3, "shortest_Å": 2.15, "mean_Å": 2.17}, "W": {"count": 12, "shortest_Å": 2.66, "mean_Å": 3.01}}, "charge_e": -0.16, "volume_Å³": 14.4, "moment_μB": 0.0}, "at_the_start": {"neighbours": {"C": {"count": 3, "shortest_Å": 2.07, "mean_Å": 2.14}, "W": {"count": 10, "shortest_Å": 2.72, "mean_Å": 2.99}}, "charge_e": -0.05, "volume_Å³": 15.5, "moment_μB": 0.0, "atoms_near": "C -1.14 -0.97 1.43; C 0.39 1.80 -1.05; C 2.11 -0.61 0.24; W -1.00 -2.52 -0.19; W -0.10 2.65 0.79; W 2.34 1.49 -0.18; W -1.85 -0.69 -2.08; W 1.88 -0.03 2.22; W 0.73 0.67 -2.76; W 1.52 -2.53 0.63; W -0.78 0.37 2.95; W -1.51 2.16 -2.06; C -2.98 0.83 -1.33; W 2.72 -1.32 -1.62; W -0.01 -2.29 2.68"}, "at_the_top": {"neighbours": {"C": {"count": 2, "shortest_Å": 2.07, "mean_Å": 2.09}, "W": {"count": 8, "shortest_Å": 2.61, "mean_Å": 2.92}}, "charge_e": -0.09, "volume_Å³": 16.4, "moment_μB": 0.0, "atoms_near": "C -0.69 -1.29 1.46; C 0.89 1.56 -1.10; W 0.41 2.44 0.83; C 2.59 -0.98 0.26; W -0.52 -2.74 -0.14; W -1.46 -1.06 -2.18; C -2.49 0.50 -1.31; W -1.02 1.83 -2.02; W 2.74 1.11 -0.18; W -0.31 0.06 2.98; W 1.20 0.31 -2.74; W 2.33 -0.36 2.20; C -0.41 2.19 2.76"}, "moving_most_across_the_top": "the guest", "at_the_end": {"neighbours": {"C": {"count": 2, "shortest_Å": 2.0, "mean_Å": 2.04}, "W": {"count": 9, "shortest_Å": 2.54, "mean_Å": 2.97}}, "charge_e": -0.23, "volume_Å³": 16.7, "moment_μB": 0.0}, "jump_Å": 2.28, "neighbours_left_behind": 7, "other_atoms_that_moved_over_1_Å": [], "band": [[0.0, 0.0], [0.6, 0.2], [0.9, 0.0], [1.3, -0.44], [1.6, -0.67], [1.9, -0.7], [2.3, -0.81]], "moved_with_spin": false, "rise_in_the_cell's_pressure_from_start_to_top_GPa": -0.04, "estimated_change_at_a_relaxed_volume_eV": {"barrier": 0.0}}}], "run_times": ["r²SCAN relaxations and elastic bands in our DFT code, for a hop into a vacancy, 8 runs (107 atoms): 27 to 66 s each on one H200.", "searches for lower electronic states, and single points in r²SCAN, PBEsol and RPBE, in our DFT code, 15 runs (107 to 108 atoms): 27 to 104 s each on one H200.", "a search for paths on the learned potential PET-MAD-S 1.6, 4 runs (107 atoms): 487 to 835 s each on 4 vCPUs (AMD EPYC).", "r²SCAN relaxations in our DFT code, of a guest on the host's site, 4 runs (108 atoms): 110 to 235 s each on 8 vCPUs (AMD EPYC).", "r²SCAN relaxation of an element's crystal in our DFT code, 2 runs (1 atoms): 9 s each on 8 vCPUs (AMD EPYC).", "PBEsol relaxation of an element's crystal in our DFT code, 2 runs (1 atoms): 7 s each on 8 vCPUs (AMD EPYC).", "RPBE relaxation of an element's crystal in our DFT code, 2 runs (1 atoms): 8 to 9 s each on 8 vCPUs (AMD EPYC)."]}